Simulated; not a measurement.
{"formula": "TiMn2", "space_group": "P6_3/mmc", "property": "relaxed structure and ground state", "method": {"name": "r²SCAN", "program": "VASP 6.6.1", "in_general": "The crystal is relaxed with density functional theory in VASP, a plane-wave PAW code, using r²SCAN, a meta-GGA functional, with spin. DFT starts from a learned potential's guess (PET-MAD or PET-OMat) where that lies near the starting structure, and from the starting structure too where the guess goes far. A few collinear magnetic orders are tried wherever a moment survives, and the relaxation keeps the starting symmetry unless such an order lowers it. All this is at 0 K, for perfectly ordered crystals, without zero-point energy, spin–orbit coupling, a Hubbard U or long-range dispersion forces. VASP gives the energies, forces and stresses, and our own optimiser moves the atoms and the cell, with the stress corrected for the finite cutoff.", "caveats": ["In our tests r²SCAN made most magnetic metals' net moments too large, a few by over half. A weak moment can be several times too large, and even a large one may not be real."]}, "notes": ["In our tests r²SCAN made most magnetic metals' net moments too large, a few by over half. A weak moment can be several times too large, and even a large one may not be real."], "values": {"volume_Å3_per_atom": 14.24, "density_g_per_cm3": 6.13, "formation_energy_eV_per_atom": -0.131, "cohesive_energy_eV_per_atom": 3.84, "band_gap_eV": 0.0, "magnetic_order": "antiferromagnetic", "net_spin_moment_μB_per_formula_unit": 0.0, "largest_atomic_spin_moment_μB": 2.88}, "structure": {"cell": {"a": 4.993, "c": 7.914}, "sites": [["Ti", "4f", "1/3", "2/3", 0.0698], ["Mn", "2a", 0, 0, 0], ["Mn", "6h", 0.8278, 0.6556, 0.25]], "relaxed_in": "r²SCAN", "starting_structure": "a measured one from the Crystallography Open Database", "before_relaxation": {"space_group": "P6_3/mmc", "cell": {"a": 4.833, "c": 7.938}, "sites": [["Ti", "4f", "1/3", "2/3", 0.064], ["Mn", "2a", 0, 0, 0], ["Mn", "6h", 0.8279, 0.6558, 0.25]]}}, "measured": ["Measured at an unlisted temperature: a = 4.833 Å and c = 7.938 Å (Portugaliae physica 17, 173, 1986; COD 1523418). The relaxed volume is 6.4% larger. In the measured cell, the relaxed fractional coordinates put every atom within 0.05 Å of its measured place."], "notes_on_the_results": {"notes": ["Relaxed TiMn₂: space group P6_3/mmc, 12 atoms in the primitive cell, 14.24 Å³ per atom, 6.13 g/cm³", "Neighbours: Ti has 4 Ti (1 at 2.85 and 3 at 3.09 Å) and 12 Mn (6 at 2.88, 3 at 2.89 and 3 at 2.94 Å). Mn1 has 6 Mn at 2.48 Å and 6 Ti at 2.94 Å [icosahedron]. Mn2 has 6 Mn (2 at 2.41, 2 at 2.48 and 2 at 2.58 Å) and 6 Ti (4 at 2.88 and 2 at 2.89 Å) [icosahedron].", "Formation energy: −0.131 eV per atom, from ω-Ti (space group P6/mmm, lower in r²SCAN than its usual form) and antiferromagnetic δ-Mn (space group Im-3m, lower in r²SCAN than its usual form).", "Cohesive energy: 3.84 eV per atom, from free atoms. The elements' own are Ti 4.67, Mn 3.23.", "Magnetism: antiferromagnetic, with no net moment. Spins are opposed in 2/3 of the Mn2–Mn2 pairs at 2.41 Å and in all of the Mn1–Mn2 pairs at 2.48 Å. The moments within atomic spheres, whose radii are about 0.4 of each atom's shortest bond and so grow with it, are Ti ±0.49; Mn1 ±2.84; Mn2 ±2.88 and ±2.82 μB.", "This is the lowest state found from 58 collinear starts. On one structure from earlier in the search, far from the final one, rougher runs with fewer k-points give the states these energies in meV per Mn, by the share of pairs that are opposed: all of Mn1–Mn2 at 2.44 Å, none of Mn2–Mn2 at 2.48 Å and all of Mn2–Ti at 2.79 Å (0.9 μB on Ti), −213; this order (all of Mn1–Mn2 at 2.44 Å, 2/3 of Mn2–Mn2 at 2.48 Å and 2/3 of Mn2–Ti at 2.79 Å), −200; 1/3 of Mn1–Mn2 at 2.44 Å, 2/3 of Mn2–Mn2 at 2.48 Å and 2/3 of Mn2–Ti at 2.79 Å (0.7 μB on Ti), −85; Mn opposed to Ti (none of Mn1–Mn2 at 2.44 Å, none of Mn2–Mn2 at 2.48 Å and all of Mn2–Ti at 2.79 Å) (1.3 μB on Ti) with other moments on Mn, −23; Mn opposed to Ti (none of Mn1–Mn2 at 2.44 Å, none of Mn2–Mn2 at 2.48 Å and all of Mn2–Ti at 2.79 Å) (1.3 μB on Ti), 0. With each relaxed and with the full k-points, this state lies 135 meV per Mn below the state that parallel spins led to. The order that is lowest in the list ends 43 meV per Mn above this one. Some spins of a parallel start turned over by themselves, so there is no relaxed parallel state to compare with. The list leaves out further states, from −24 up.", "This order strains the crystal by up to 1.6% and shifts atoms by up to 0.09 Å, which is averaged out in the structure above.", "Band gap (r²SCAN): none, so it is a metal. The density of states at the Fermi level, averaged over about 0.1 eV, is 0.56 per eV per atom."]}, "run_times": {"this_calculation": ["The learned potential PET-OMat, first guess at the structure, which DFT may not use (12 atoms): 8 s on 4 vCPUs (Intel Xeon).", "VASP, r²SCAN single point, 35 runs (12 atoms, light settings): from 6.0 min (48 k-points, spin-polarised) to 2.8 h (196 k-points, spin-polarised) on 4 vCPUs, summing to 25 h.", "VASP, r²SCAN single point, 31 runs (spin-polarised): from 11 min (12 atoms, 196 k-points, light settings) to 4.8 h (24 atoms, 160 k-points) on 16 vCPUs, summing to 28 h.", "The learned potential PET-OMat, finite-difference Hessian to precondition DFT's relaxation, 11 runs: from 8 s (12 atoms) to 14 s (24 atoms) on 4 vCPUs, summing to 2.0 min.", "VASP, r²SCAN relaxation, 9 runs (12 atoms, spin-polarised): from 22 min (320 k-points, 3 steps) to 3.8 h (196 k-points, 9 steps) on 16 vCPUs, summing to 12 h.", "VASP, r²SCAN relaxation (24 atoms, 60 k-points, spin-polarised, 7 steps): 3.2 h on 32 vCPUs (AMD EPYC).", "VASP, r²SCAN relaxation, unfinished (24 atoms, 60 k-points, spin-polarised): 6.0 h on 16 vCPUs (Intel Xeon).", "VASP, r²SCAN single point with band energies (24 atoms, 144 k-points, bands at 87 k-points, spin-polarised): 2.7 h on 32 vCPUs (AMD EPYC).", "Together these used 1018 vCPU-hours."]}}